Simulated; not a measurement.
{"formula": "LiMnFeF6", "space_group": "P321", "property": "relaxed structure and formation energy", "method": {"name": "r²SCAN+U (U = 1.7 eV on Mn and 2.5 eV on Fe)", "program": "dft", "known_error": "On oxides and halides with a U in our tests, it missed measured formation enthalpies by 0.03 eV per atom and volumes by 1% on average. Its competing phases and elements may have used any of our builds. Put on one zero, their energies agreed within 0.13 meV per atom in nine of ten, but about one magnetic run in fifty ended in another state."}, "notes": ["A learned potential took the relaxation's first steps, and DFT finished it. No distortion of lower symmetry was looked for, except any that an order of spins or orbitals brings, so the crystal may be unstable against one.", "The hull is built from a list of measured and predicted phases of these elements, in the same method. Most of those were relaxed by a learned potential and then loosely by DFT, which in a few left the potential's cell as it was.", "The energies of the metals with a U, and of O₂, F₂ and Cl₂, each have a shift that is fitted to measured formation enthalpies.", "In our tests on fluorides of Cr and Co, the method favoured the metal's higher valence by about 0.2 eV per metal atom, which bears on the energy above the hull.", "A label such as Li1 counts that element's sites, in the structure's order.", "The formation energy is relative to bcc Li, Mn's fitted energy, Fe's fitted energy and F₂'s fitted energy.", "Our list of phases has no other structure of this formula, so none was compared.", "In our tests on five chlorides and bromides, the gap in r²SCAN with a U was up to 1.5 eV too narrow. We have tested no fluoride, whose gap may be several eV too narrow.", "r²SCAN+U can choose the wrong magnetic order, or give one to a crystal that really has none."], "structure": {"cell": {"a": 8.654, "c": 4.657}, "sites": [["Li", "1a", 0, 0, 0], ["Li", "2d", "1/3", "2/3", 0.4955], ["Mn", "3e", 0.6453, 0, 0], ["Fe", "3f", 0.3119, 0, 0.5], ["F", "6g", 0.1101, 0.221, 0.2409], ["F", "6g", 0.1092, 0.5331, 0.2703], ["F", "6g", 0.2176, 0.4389, 0.7246]], "relaxed_in": "r²SCAN+U (U = 1.7 eV on Mn and 2.5 eV on Fe)", "before_relaxation": {"source": "a calculated one from the Materials Project", "space_group": "P321", "cell": {"a": 8.842, "c": 4.728}, "sites": [["Li", "1a", 0, 0, 0], ["Li", "2d", "1/3", "2/3", 0.4955], ["Mn", "3e", 0.6459, 0, 0], ["Fe", "3f", 0.3131, 0, 0.5], ["F", "6g", 0.1081, 0.2219, 0.2431], ["F", "6g", 0.1083, 0.5315, 0.2715], ["F", "6g", 0.2159, 0.4375, 0.7217]]}}, "values": {"formation_energy_eV_per_atom": -2.895, "energy_above_hull_meV_per_atom": 0, "band_gap_eV": 1.98, "gap_is_direct": false, "least_direct_gap_eV": 1.99, "density_g_per_cm3": 3.82, "volume_Å3_per_atom": 11.19, "magnetic_order": "ferrimagnetic", "kind_of_order_is_decided_in_this_method": true, "net_moment_μB_per_formula_unit": 0.0, "dimensions_of_bonding": 3, "is_polar": false, "nearest_neighbours_Å": {"Fe–F": 1.93, "Li–F": 1.99, "Mn–F": 2.08}, "neighbours": {"Li1 and Li2": "6 F at 1.99 to 2.01 Å [LiF₆ octahedron, angles 81 to 95°]", "Mn": "6 F (2 at 2.08, 2 at 2.11 and 2 at 2.15 Å) [MnF₆ octahedron, angles 81 to 98°]", "Fe": "6 F (2 at 1.93, 2 at 1.94 and 2 at 1.97 Å) [FeF₆ octahedron, angles 83 to 98°]", "F1, F2 and F3": "1 Fe at 1.93 to 1.97 Å, 1 Li at 1.99 to 2.01 Å and 1 Mn at 2.08 to 2.15 Å"}, "shortest_distances_of_other_pairs_Å": {"Li–Fe": 2.98, "Li–Mn": 3.07, "Mn–Fe": 3.71}, "lowest_mixture_of_other_formulas": [{"formula": "LiFeF4", "space_group": "Pbcn", "share_of_atoms": 0.667, "formation_energy_eV_per_atom": -2.828, "structure_is_from": "our own calculations"}, {"formula": "MnF2", "space_group": "P4_2/mnm", "share_of_atoms": 0.333, "formation_energy_eV_per_atom": -2.953, "structure_is_from": "the Materials Project"}], "energy_above_that_mixture_meV_per_atom": -25}, "notes_on_the_results": {"notes": ["Through its 6 F, Li1 shares edges with 3 Mn, and corners with 6 Fe. Through its 6 F, Li2 shares edges with 3 Fe, and corners with 6 Mn. Through its 6 F, Mn shares an edge with 1 Li, and corners with 4 Li and 6 Fe. Through its 6 F, Fe shares edges with 2 Li, and corners with 2 Li and 6 Mn.", "The relaxed crystal is itself among the listed phases, one from the Materials Project, and the Materials Project or the COD lists a sample in its space group.", "Occupations of the d shells' natural orbitals, out of 1 for each spin, with U = 2.5 eV on Fe and 1.7 eV on Mn: Mn, majority 1.00 × 3, 0.98 × 2 and minority 0.07 × 2, 0.02 × 3; Fe, majority 1.00, 0.99 × 4 and minority 0.21, 0.20, 0.08 × 3.", "The band gap is indirect, from a point near k = (0, 0.01, 0.15) to a point near k = (0, 0, 0.36). At their nearest, the two edges' k-points lie 0.28 Å⁻¹ apart. Both edges of the gap belong to the spin of the positive moments. The least direct gap within one spin lies at a point near k = (0, 0, 0.18). Here k is in the reciprocal axes of the conventional cell."]}, "run_times": {"relaxation_and_ground_state": ["The learned potential PET-OMat, first guess at the structure, which DFT may not use (27 atoms): 11 s on 4 vCPUs (AMD EPYC).", "r²SCAN+U single point, 5 runs (27 atoms, spin-polarised): from 23 s (36 k-points, light settings) to 46 s (36 k-points) on 4 vCPUs, summing to 2.7 min.", "r²SCAN+U single point, 16 runs (spin-polarised): from 10 s (27 atoms, 36 k-points, light settings) to 29 s (54 atoms, 36 k-points, light settings) on 16 vCPUs (AMD EPYC), summing to 4.2 min.", "r²SCAN+U relaxation, 2 runs (27 atoms, 36 k-points, spin-polarised): 16 s (5 steps) and 19 s (6 steps) on 16 vCPUs (AMD EPYC).", "r²SCAN+U single point with band energies, 3 runs (27 atoms, 180 k-points, spin-polarised): from 32 s (bands at 24 k-points) to 41 s (bands at 56 k-points) on 16 vCPUs (AMD EPYC), summing to 1.9 min.", "Together these used 2.0 vCPU-hours."]}}